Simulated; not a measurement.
{"formula": "SrWO4", "space_group": "I4_1/a", "property": "refractive index and optical absorption", "method": {"name": "r²SCAN by independent particles, moved to HSE06's gap, without excitons, local fields, phonons or spin–orbit coupling", "program": "dft", "known_error": "In our tests on 54 crystals with direct gaps over 1.2 eV, it missed the refractive index measured below the gap by 3% on average, while Abbe numbers were about a quarter too high, and absorption near the edge was often only half the measured."}, "notes": ["If p, d or f levels of W form a band edge, spin–orbit coupling mixes them, which can brighten a weak or forbidden transition, though not one that parity forbids, and can shrink the spread between polarisations.", "The onsets share the error of HSE06's gap. In our tests on 35 oxides of early transition metals to which it gave over 4 eV, HSE06's gap was always wider than the measured one, mostly an edge of absorption, by 1.0 eV on average.", "The remaining notes are on the crystal's structure and ground state.", "In a wide-gap oxide of Ti, V, Nb, Ta, Mo or W, the gap in r²SCAN is typically 0 to 15% below the measured edge of absorption, by our tests."], "values": {"refractive_index_at_long_wavelengths": 1.91, "electronic_permittivity": 3.64, "refractive_index_at_589_nm": 1.94, "refractive_index_at_589_nm_by_polarisation": {"across c": 1.95, "along c": 1.92}, "birefringence_at_long_wavelengths": 0.031, "birefringence_at_589_nm": 0.032, "abbe_number": 41, "onset_of_direct_absorption_at_1_per_μm_eV": 6.23, "onset_above_band_gap_eV": 0.16, "onset_of_direct_absorption_at_10_per_μm_eV": 6.44, "direct_absorption_at_589_nm_per_μm": 0, "efficiency_of_an_ideal_solar_cell_0.5_μm_thick_by_direct_absorption_percent": 0.0}, "measured": ["Measured: refractive index 1.8947 (scheelite, single crystal, at 589.3 nm, in the basal plane, minimum deviation prism).", "Measured: refractive index 1.8765 (scheelite, single crystal, at 808 nm, in the basal plane, minimum deviation prism).", "Measured: refractive index 1.8719 (at 589 nm, along c).", "Measured: refractive index 1.8696 (scheelite, at 546.1 nm, in the basal plane).", "Measured: refractive index 1.8853 (scheelite, single crystal, at 589.3 nm, along c, minimum deviation prism)."], "structure": {"origin_choice": 2, "cell": {"a": 5.431, "c": 11.936}, "sites": [["Sr", "4a", 0, 0.25, 0.125], ["W", "4b", 0, 0.25, 0.625], ["O", "16f", 0.1411, 0.015, 0.7076]], "relaxed_in": "r²SCAN", "starting_structure": "a calculated one from the Materials Project"}, "ground_state": {"method": "r²SCAN", "program": "dft", "energy_above_hull_meV_per_atom": 0, "magnetic_order": "none"}, "notes_on_the_results": {"notes": ["Every transition is moved up by 1.11 eV, which makes the least direct gap 6.07 eV, as in HSE06. That is also its band gap.", "The transition across r²SCAN's least direct gap, at Γ, is forbidden or nearly so: its Kane energy 2|p|²/m is under 0.01 eV. The first transition at that point whose mean Kane energy is 1 eV or more lies 0.66 eV higher.", "Some polarisation reaches 1 per μm at 6.19 eV, and at 6.35 eV all of them do, a spread of 0.16 eV. By axis, it is first reached at 6.19 eV across c and 6.35 eV along c.", "Up to 13 eV, the mean ε₂, smoothed, has peaks of 7.1 at 7.0 eV, 5.4 at 9.6 eV and 5.8 at 10.4 eV."]}, "run_times": {"this_property": ["HSE06 single point with band energies (12 atoms, 32 k-points, bands at 1 k-point): 13 s on 16 vCPUs (AMD EPYC).", "r²SCAN single point with independent-particle optics, 2 runs (12 atoms, 5×5×5 k-mesh): 7 s (1 k-point for the optics, 44 empty bands) and 2.5 min (58 empty bands) on 4 vCPUs.", "Together these used 14 vCPU-minutes."]}}